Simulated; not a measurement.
{"property": "binding energies and charge levels of a defect pair", "host": "4H-SiC", "formula": "SiC", "space_group": "P6_3mc", "defect": "Cl on a site of C next to P on a site of Si", "symbol": "Cl_C–P_Si", "method": "The defects' values and the gaps are calculated by DFT, and not measured. The main ones are the hybrid HSE06's, with r²SCAN's beside them where those were obtained. The program is the DFT code, a plane-wave PAW code, at 420 eV, with one mean-value k-point in each supercell. In every functional the cell is held at r²SCAN's lattice, and the host's sites and the distances between them are r²SCAN's. At each charge r²SCAN relaxed many starts in the small cell (sites, bonds made or broken, spins and random moves), and the best of those in the main cell. HSE06 then relaxed the best few at the charges that might be stable, with further starts where a carrier might settle on one atom. In the main cell the lowest states' energies add r²SCAN's change from that k-point to a 2×2×2 mesh. Charged cells have Kumagai and Oba's correction (Phys. Rev. B 89, 195205), by our own code, with the static permittivity. Band edges are the perfect crystal's in the same functional, a hybrid's from a coarse mesh plus r²SCAN's change to a fine one, and they aren't shifted to the measured gap. As a check of the size, r²SCAN's lowest structures were relaxed again in the large cell. There is no spin–orbit coupling, dispersion term or vibrational energy. Each run's spin is collinear and fixed. Open shells with no net spin were tried only on dangling bonds in a covalent crystal, or where some moments had turned over by themselves. Holes on separate anions were mostly tried only with parallel spins, so their net spin is undecided.", "known_error": "Against 60 measured levels of pairs, most of them in Si and none a deep one in an oxide, this method's HSE06 missed by 0.09 eV on average and by at most 0.42, so close levels or spins may be in the wrong order, and 14 of the 60 came out metastable or at or beyond a band's edge. Against 18 measured binding energies HSE06 missed by 0.21 eV on average and by at most 0.74, nearly always binding too strongly. Other functionals' values weren't checked against measurements. Levels in wide-gap oxides and nitrides are probably less sure, since they move with the share of exact exchange. The large cell moved about 95% of r²SCAN's levels and bindings by 0.09 eV or less, though it tends to move a layered host's further. Searching 61 defects again, with three times the random moves, found a lower state in HSE06 for 5 of them, by 0.2 to 0.5 eV, and at 7 of 183 stable charges.", "definitions": "The two parts are nearest neighbours of their kinds of site, and an interstitial lies beside its partner or on an atom beside it. A binding energy is the separate parts' energy less the pair's, so it's positive where they attract. At a fixed charge the parts share it in the cheapest way that their counted states allow, which may leave a hole (h⁺) or an electron (e⁻) to the crystal. At a given Fermi level each has its own stable charge, and electrons come and go at that level. A neutral defect is the lowest of its neutral state and its charged ones with their carriers given to the crystal, at the band's edge or self-trapped. Each charge has the lowest sites, shape and spin that were found for it, so a level may join states on unlike sites. Levels are thermodynamic. Stable charges, structures and unlabelled values are HSE06's. A level at or just beyond an edge is of a localised state, and may lie inside the real gap, above all where HSE06's is too narrow. Another functional's values are for the same charges, from its own valence band, and may lie outside its own gap. They're left out where no such state was obtained in it, or its lowest isn't counted. A state isn't counted if a carrier has over 30% of its weight spread on the far half of the atoms, so shallow, hydrogen-like levels are missing, and such a donor or acceptor shows as charged across the gap. Nor is one in which the host breaks down at an extreme charge, by joining its anions with more holes than the parts bring or by further atoms leaving their sites, though most that have a milder charge's shape do count, as do most pairs with v_O at +2. Such states weren't searched in full. A state's energy is its cell's less the perfect cell's, with its electrons exchanged at the valence band's top and no reservoir for its atoms. Its nearest atoms are in Å from its middle. An atom's moment is the spin in its share of the cell, which can be a neighbour's dangling bond's. A small v is a vacancy.", "notes_with_values_in_HSE06_unless_they_name_another_method": ["Some of these results are doubtful; see the notes after them."], "band_gap_eV": {"HSE06": 3.14, "r2SCAN": 2.6}, "binding_energies": {"at_fixed_charge": [{"reaction": "Cl_C(+3) + P_Si(+1) → Cl_C–P_Si(+4)", "binding_eV": {"HSE06": -2.02, "r2SCAN": -1.92, "r2SCAN_in_the_large_cell": -1.89}}, {"reaction": "Cl_C(+2) + P_Si(+1) → Cl_C–P_Si(+3)", "binding_eV": {"HSE06": -0.34, "r2SCAN": -0.36, "r2SCAN_in_the_large_cell": -0.35}}, {"reaction": "Cl_C(+1) + P_Si(+1) → Cl_C–P_Si(+2)", "binding_eV": {"HSE06": 1.06, "r2SCAN": 0.96, "r2SCAN_in_the_large_cell": 0.94}}, {"reaction": "Cl_C(0) + P_Si(+1) → Cl_C–P_Si(+1)", "binding_eV": {"HSE06": 1.29, "r2SCAN": 1.22, "r2SCAN_in_the_large_cell": 1.2}}, {"reaction": "Cl_C(-1) + P_Si(+1) → Cl_C–P_Si(0)", "binding_eV": {"HSE06": 1.55, "r2SCAN": 1.49, "r2SCAN_in_the_large_cell": 1.49}}, {"reaction": "Cl_C(-1) + P_Si(+1) + e⁻ → Cl_C–P_Si(-1)", "binding_eV": {"HSE06": 1.57}}], "by_fermi_level_in_HSE06": [{"fermi_level": "the valence band's top", "reaction": "Cl_C(+3) + P_Si(+1) → Cl_C–P_Si(+4)", "binding_eV": {"HSE06": -2.02}}, {"fermi_level": "mid-gap", "reaction": "Cl_C(+3) + P_Si(+1) + 2 e⁻ → Cl_C–P_Si(+2)", "binding_eV": {"HSE06": 0.19}}, {"fermi_level": "the conduction band's bottom", "reaction": "Cl_C(-1) + P_Si(+1) + e⁻ → Cl_C–P_Si(-1)", "binding_eV": {"HSE06": 1.57}}], "between_neutral_defects_in_HSE06": {"binding_eV": {"HSE06": 1.88}, "with_their_carriers_in_the_crystal": ["P_Si(+1)"]}, "further_apart_in_r2SCAN": {"charge": 4, "about": "Some pairings beyond nearest neighbours, on the nearest pair's kinds of site, each relaxed once at its spin, with no search. A negative energy means that it's bound more strongly.", "pairings": [{"sites_apart_Å": 3.61, "energy_above_the_nearest_pair_eV": {"r2SCAN": -0.7}}, {"sites_apart_Å": 3.62, "energy_above_the_nearest_pair_eV": {"r2SCAN": -0.73}}]}}, "stable_charges_in_HSE06": [4, 3, 2, 1, 0, -1], "charge_transition_levels": [{"transition": "(+4/+3)", "above_valence_band_eV": {"HSE06": 0.15, "r2SCAN": -0.23, "r2SCAN_in_the_large_cell": -0.21}, "below_conduction_band_in_HSE06_eV": 2.99}, {"transition": "(+3/+2)", "above_valence_band_eV": {"HSE06": 0.78, "r2SCAN": 0.44, "r2SCAN_in_the_large_cell": 0.48}, "below_conduction_band_in_HSE06_eV": 2.36}, {"transition": "(+2/+1)", "above_valence_band_eV": {"HSE06": 2.29, "r2SCAN": 1.78, "r2SCAN_in_the_large_cell": 1.76}, "below_conduction_band_in_HSE06_eV": 0.85}, {"transition": "(+1/0)", "above_valence_band_eV": {"HSE06": 2.55, "r2SCAN": 2.12, "r2SCAN_in_the_large_cell": 2.11}, "below_conduction_band_in_HSE06_eV": 0.59}, {"transition": "(0/-1)", "above_valence_band_eV": {"HSE06": 3.12, "r2SCAN": 2.63, "r2SCAN_in_the_large_cell": 2.62}, "below_conduction_band_in_HSE06_eV": 0.02}], "parts_alone": {"Cl_C": {"stable_charges_in_HSE06": [3, 2, 1, 0, -1], "charge_transition_levels": [{"transition": "(+3/+2)", "above_valence_band_eV": {"HSE06": 1.83, "r2SCAN": 1.32, "r2SCAN_in_the_large_cell": 1.33}, "below_conduction_band_in_HSE06_eV": 1.31}, {"transition": "(+2/+1)", "above_valence_band_eV": {"HSE06": 2.19, "r2SCAN": 1.77, "r2SCAN_in_the_large_cell": 1.77}, "below_conduction_band_in_HSE06_eV": 0.95}, {"transition": "(+1/0)", "above_valence_band_eV": {"HSE06": 2.52, "r2SCAN": 2.04, "r2SCAN_in_the_large_cell": 2.02}, "below_conduction_band_in_HSE06_eV": 0.62}, {"transition": "(0/-1)", "above_valence_band_eV": {"HSE06": 2.81, "r2SCAN": 2.4, "r2SCAN_in_the_large_cell": 2.4}, "below_conduction_band_in_HSE06_eV": 0.33}]}, "P_Si": {"stable_charges_in_HSE06": [1], "charge_transition_levels": []}}, "states": [{"method": "HSE06, with r²SCAN's change to the finer mesh in its energy", "charge": 4, "stable_for_fermi_levels_eV": [0.0, 0.15], "net_spin_μB": 0, "structure": "One Cl lies on a 4-fold site of C, with 3 Si at 2.27 to 2.37 Å and 1 P at 2.34 Å. One P lies 0.41 Å from a 4-fold site of Si, with 3 C at 1.73 to 1.74 Å and 1 Cl at 2.34 Å. Those two atoms are 2.34 Å apart.", "energy_eV": {"HSE06": -947.378}, "of_which_Kumagai_Oba_correction_eV": 2.907, "nearest_atoms": ["Cl 0.00 -1.09 -0.41", "P 0.00 1.09 0.41", "C 1.49 1.59 -0.33", "C -1.49 1.59 -0.33", "C 0.00 0.76 2.12", "Si 1.85 -2.14 0.40", "Si -1.85 -2.14 0.40", "Si 0.00 -1.08 -2.79"], "next_state_found": {"method": "HSE06, with r²SCAN's change to the finer mesh in its energy", "higher_by_eV": {"HSE06": 0.07}, "net_spin_μB": 0, "structure": "One Cl lies on a 4-fold site of C, with 3 Si at 2.28 Å and 1 P at 2.38 Å. One P lies 0.51 Å from a 4-fold site of Si, with 3 C at 1.74 Å and 1 Cl at 2.38 Å. Those two atoms are 2.38 Å apart."}}, {"method": "HSE06, with r²SCAN's change to the finer mesh in its energy", "charge": 3, "stable_for_fermi_levels_eV": [0.15, 0.78], "net_spin_μB": 1, "structure": "One Cl lies on a 4-fold site of C, with 3 Si at 2.24 to 2.30 Å and 1 P at 2.59 Å. One P lies 0.66 Å from a 4-fold site of Si, with 3 C at 1.77 Å. Those two atoms are 2.59 Å apart. Its largest moments, in μB, are 0.47 on P.", "energy_eV": {"HSE06": -947.226}, "of_which_Kumagai_Oba_correction_eV": 1.693, "nearest_atoms": ["Cl 0.00 -1.22 -0.45", "P 0.00 1.22 0.45", "C 0.00 0.65 2.12", "C 1.53 1.51 -0.39", "C -1.53 1.50 -0.39", "Si 1.82 -2.24 0.34", "Si -1.83 -2.25 0.34", "Si 0.00 -1.20 -2.75", "Si -1.54 3.32 0.25", "Si 1.55 3.33 0.25"], "next_state_found": {"method": "HSE06, with r²SCAN's change to the finer mesh in its energy", "higher_by_eV": {"HSE06": 0.05}, "net_spin_μB": 1, "structure": "One Cl lies on a 4-fold site of C, with 3 Si at 2.24 to 2.25 Å and 1 P at 2.58 Å. One P lies 0.66 Å from a 4-fold site of Si, with 3 C at 1.77 Å. Those two atoms are 2.58 Å apart. Its largest moments, in μB, are 0.44 on P."}}, {"method": "HSE06, with r²SCAN's change to the finer mesh in its energy", "charge": 2, "stable_for_fermi_levels_eV": [0.78, 2.29], "net_spin_μB": 0, "structure": "One Cl lies on a 4-fold site of C, with 3 Si at 2.24 to 2.28 Å and 1 P at 2.74 Å. One P lies 0.85 Å from a 4-fold site of Si, with 3 C at 1.80 to 1.81 Å and 2 Si at 2.42 to 2.44 Å. Those two atoms are 2.74 Å apart.", "energy_eV": {"HSE06": -946.442}, "of_which_Kumagai_Oba_correction_eV": 0.8, "nearest_atoms": ["Cl 0.00 -1.29 -0.47", "P 0.00 1.29 0.47", "C 0.00 0.53 2.09", "C 1.56 1.38 -0.45", "C -1.56 1.37 -0.45", "Si 1.81 -2.35 0.30", "Si -1.81 -2.35 0.30", "Si 0.00 -1.31 -2.75", "Si -1.50 3.17 0.22", "Si 1.51 3.18 0.21"], "next_state_found": {"method": "HSE06, with r²SCAN's change to the finer mesh in its energy", "higher_by_eV": {"HSE06": 0.03}, "net_spin_μB": 0, "structure": "One Cl lies on a 4-fold site of C, with 3 Si at 2.24 Å and 1 P at 2.71 Å. One P lies 0.83 Å from a 4-fold site of Si, with 3 C at 1.80 Å and 3 Si at 2.45 to 2.47 Å. Those two atoms are 2.71 Å apart."}}, {"method": "HSE06, with r²SCAN's change to the finer mesh in its energy", "charge": 1, "stable_for_fermi_levels_eV": [2.29, 2.55], "net_spin_μB": 1, "structure": "One Cl lies on a 4-fold site of C, with 3 Si at 2.19 to 2.48 Å and 1 P at 2.73 Å. One P lies 0.83 Å from a 4-fold site of Si, with 3 C at 1.81 Å and 3 Si at 2.47 Å. Those two atoms are 2.73 Å apart. Its largest moments, in μB, are 0.31 on Si.", "energy_eV": {"HSE06": -944.151}, "of_which_Kumagai_Oba_correction_eV": 0.266, "nearest_atoms": ["Cl 0.00 0.00 1.37", "P 0.00 0.00 -1.37", "C 0.00 1.80 -1.18", "C -1.56 -0.90 -1.18", "C 1.55 -0.90 -1.18", "Si 1.79 -1.04 2.10", "Si -1.79 -1.04 2.10", "Si 1.52 -0.87 -3.11", "Si -1.52 -0.87 -3.11", "Si 0.00 1.76 -3.11", "Si 0.00 2.33 2.20"], "next_state_found": {"method": "HSE06, with r²SCAN's change to the finer mesh in its energy", "higher_by_eV": {"HSE06": 0.11}, "net_spin_μB": 1, "structure": "One P lies 0.84 Å from a 4-fold site of Si, with 3 C at 1.80 to 1.81 Å and 2 Si at 2.42 to 2.44 Å. One Cl lies on a 4-fold site of C, with 3 Si at 2.18 to 2.52 Å and 1 P at 2.75 Å. Those two atoms are 2.75 Å apart. Its largest moments, in μB, are 0.35 on Si."}}, {"method": "HSE06, with r²SCAN's change to the finer mesh in its energy", "charge": 0, "stable_for_fermi_levels_eV": [2.55, 3.12], "net_spin_μB": 0, "structure": "One Cl lies on a 4-fold site of C, with 3 Si at 2.18 to 2.62 Å and 1 P at 2.74 Å. One P lies 0.83 Å from a 4-fold site of Si, with 3 C at 1.80 to 1.81 Å and 3 Si at 2.47 to 2.48 Å. Those two atoms are 2.74 Å apart. Of the host's other atoms, these have drawn together: Si–Si from 3.08 to 2.48 Å, Si–Si from 3.08 to 2.48 Å and Si–Si from 3.08 to 2.50 Å.", "energy_eV": {"HSE06": -941.605}, "of_which_Kumagai_Oba_correction_eV": 0, "nearest_atoms": ["Cl 0.00 -0.01 1.37", "P 0.00 0.01 -1.37", "C 0.00 1.80 -1.19", "C -1.56 -0.89 -1.19", "C 1.55 -0.90 -1.19", "Si -1.78 -1.03 2.09", "Si 1.78 -1.03 2.09", "Si 1.51 -0.87 -3.11", "Si -1.52 -0.87 -3.11", "Si 0.00 1.76 -3.11", "Si 0.00 2.46 2.24"], "next_state_found": {"method": "HSE06", "higher_by_eV": {"HSE06": 0.39}, "net_spin_μB": 0, "structure": "One P lies 0.85 Å from a 4-fold site of Si, with 3 C at 1.80 to 1.81 Å and 2 Si at 2.43 to 2.44 Å. One Cl lies on a 4-fold site of C, with 3 Si at 2.17 to 2.66 Å and 1 P at 2.76 Å. Those two atoms are 2.76 Å apart. Of the host's other atoms, these have drawn together: Si–Si from 3.08 to 2.43 Å and Si–Si from 3.08 to 2.43 Å."}}, {"method": "HSE06, with r²SCAN's change to the finer mesh in its energy", "charge": -1, "stable_for_fermi_levels_eV": [3.12, 3.14], "net_spin_μB": 1, "structure": "One Cl lies on a 4-fold site of C, with 3 Si at 2.11 to 2.62 Å and 1 P at 2.72 Å. One P lies 0.81 Å from a 4-fold site of Si, with 3 C at 1.80 to 1.81 Å and 3 Si at 2.47 to 2.48 Å. Those two atoms are 2.72 Å apart. Of the host's other atoms, these have drawn together: Si–Si from 3.08 to 2.49 Å, Si–Si from 3.08 to 2.50 Å and Si–Si from 3.08 to 2.50 Å. Its largest moments, in μB, are 0.30 on Si.", "energy_eV": {"HSE06": -938.483}, "of_which_Kumagai_Oba_correction_eV": 0.005, "nearest_atoms": ["Cl -1.11 0.64 -0.45", "P 1.11 -0.64 0.45", "C 2.01 0.63 -0.45", "C 0.46 -2.06 -0.46", "C 0.46 -0.26 2.09", "Si -1.10 2.64 0.25", "Si -3.08 -0.51 0.35", "Si 2.03 -2.92 0.19", "Si 2.04 -1.18 2.68", "Si 3.55 -0.30 0.19", "Si -1.09 0.63 -3.07"], "next_state_found": {"method": "HSE06", "higher_by_eV": {"HSE06": 0.31}, "net_spin_μB": 1, "structure": "One Cl lies on a 4-fold site of C, with 3 Si at 2.35 to 2.37 Å and 1 P at 2.76 Å. One P lies 0.81 Å from a 4-fold site of Si, with 3 C at 1.80 Å and 3 Si at 2.47 to 2.48 Å. Those two atoms are 2.76 Å apart. Its largest moments, in μB, are 0.27 on Si, 0.26 on Si and -0.25 on Si."}}, {"method": "HSE06, with r²SCAN's change to the finer mesh in its energy", "charge": -2, "stable_for_fermi_levels_eV": null, "net_spin_μB": 0, "structure": "One Cl lies on a 4-fold site of C, with 3 Si at 2.08 to 2.61 Å. One P lies 0.81 Å from a 4-fold site of Si, with 3 C at 1.80 to 1.81 Å and 3 Si at 2.47 to 2.48 Å. Those two atoms are 2.71 Å apart. Of the host's other atoms, these have drawn together: Si–Si from 3.08 to 2.48 Å, Si–Si from 3.08 to 2.50 Å, Si–Si from 3.08 to 2.51 Å, Si–Si from 3.08 to 2.51 Å and Si–Si from 3.08 to 2.48 Å, and 1 more pairs.", "energy_eV": {"HSE06": -935.15}, "of_which_Kumagai_Oba_correction_eV": 0.39}, {"method": "HSE06, with r²SCAN's change to the finer mesh in its energy", "charge": -3, "stable_for_fermi_levels_eV": null, "net_spin_μB": 1, "structure": "One Cl lies on a 4-fold site of C, with 3 Si at 2.23 to 2.59 Å and 1 P at 2.73 Å. One P lies 0.80 Å from a 4-fold site of Si, with 3 C at 1.80 to 1.81 Å and 3 Si at 2.48 to 2.49 Å. Those two atoms are 2.73 Å apart. Of the host's other atoms, these have drawn together: Si–Si from 3.08 to 2.50 Å, Si–Si from 3.08 to 2.52 Å, Si–Si from 3.08 to 2.53 Å, Si–Si from 3.08 to 2.53 Å and Si–Si from 3.08 to 2.49 Å, and 1 more pairs. Its largest moments, in μB, are 0.23 on Si.", "energy_eV": {"HSE06": -931.133}, "of_which_Kumagai_Oba_correction_eV": 0.955}], "search": {"charges_tried": [-4, -3, -2, -1, 0, 1, 2, 3, 4, 5, 6], "r2SCAN_relaxations_in_the_small_cell": 534, "r2SCAN_relaxations_in_the_main_cell": 61, "HSE06_relaxations": 26}, "host_crystal": {"lattice": "relaxed in r²SCAN", "primitive_cell_Å": ["3.0775 0.0000 0.0000", "-1.5388 2.6652 0.0000", "0.0000 0.0000 10.0765"], "atoms_Å": ["Si 0.0000 0.0000 10.0762", "Si 0.0000 0.0000 5.0380", "Si 0.0000 1.7768 2.5194", "Si 1.5388 0.8884 7.5577", "C 0.0000 0.0000 1.8885", "C 0.0000 0.0000 6.9268", "C 0.0000 1.7768 4.4143", "C 1.5388 0.8884 9.4526"], "static_permittivity_in_r2SCAN_xx_yy_zz": [9.7, 9.7, 10.4], "supercells": {"small": {"atoms": 96, "nearest_image_Å": 10.7}, "main": {"atoms": 160, "nearest_image_Å": 12.3, "matrix": [[0, 4, 0], [2, -1, -1], [-5, -2, 0]], "k_point": [0.188, 0.145, 0.25]}, "large": {"atoms": 320, "nearest_image_Å": 15.9}}}, "notes_on_the_results": {"notes_with_values_in_HSE06_unless_they_name_another_method": ["Cl_C–P_Si(+4) has a charge correction of 2.9 eV, so its energy is less sure.", "Cl_C(+1) has another spin within 0.1 eV, so its spin is undecided."]}, "run_times": ["search of many r²SCAN relaxations, four at a time, in the small cell, 16 runs (96 atoms): 370 to 1,408 s each on 16 vCPUs (AMD EPYC).", "r²SCAN relaxation, in the main cell, 64 runs: 28 to 137 s each on 8 vCPUs (AMD EPYC).", "HSE06 band edges, in the primitive cell (8 atoms): 8 s on 32 vCPUs (AMD EPYC).", "r²SCAN band edges, in the primitive cell, 2 runs (8 atoms): 6 to 10 s each on 32 vCPUs (AMD EPYC).", "HSE06 relaxation, in the main cell, 27 runs: 5 to 11 s each on one H100.", "r²SCAN single point, in the main cell on 2×2×2 k-points, 36 runs: 31 to 80 s each on 16 vCPUs (AMD EPYC, Intel Xeon).", "r²SCAN single point, in the main cell, 14 runs: 21 to 45 s each on 8 vCPUs (AMD EPYC).", "r²SCAN relaxation, in the large cell: 31 s on 32 vCPUs (AMD EPYC).", "r²SCAN relaxation, in the large cell, 7 runs: 5 to 7 s each on one H100."]}